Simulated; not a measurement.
{"formula": "TaV2", "space_group": "Fd-3m", "property": "the elastic constants, and the bulk, shear and Young's moduli", "method": {"name": "small strains, starting from the crystal as relaxed in MS2", "program": "VASP 6.6.1", "run_in": "MS2", "as_run": ["VASP strained the relaxed crystal, in MS2."], "in_general": "The cell is strained slightly along each independent direction, its atoms are relaxed, and the elastic constants are read from the stresses, in the ground state's own method and magnetic order. The moduli are Hill's means for a dense polycrystal at 0 K. They say how a perfect crystal gives at first, and nothing of when it yields or breaks. Our DFT code, VASP or ABINIT gives the forces and stresses, and our own scripts fit the constants to them. Outside our DFT code they also relax the atoms, and they correct VASP's stress for its cutoff."}, "notes": ["VASP strained the relaxed crystal, in MS2."], "values": {"bulk_modulus_in_GPa": 213, "shear_modulus_in_GPa": 35, "Young's_modulus_in_GPa": 100}, "structure": {"origin_choice": 2, "cell": {"a": 7.07}, "sites": [["Ta", "8a", 0.125, 0.125, 0.125], ["V", "16d", 0.5, 0.5, 0.5]], "relaxed_in": "MS2", "starting_structure": "a measured one from the Crystallography Open Database"}, "notes_on_the_results": {"notes": ["Elastic constants in GPa (atoms relaxed under strains of about 2%): C₁₁ = 267, C₁₂ = 187, C₄₄ = 32.1.", "A polycrystal, by Hill's mean: bulk modulus 213 GPa, shear modulus 35.1 GPa, Young's modulus 99.9 GPa, Poisson's ratio 0.42."]}, "run_times": {"this_calculation": ["The learned potential PET-OMat, finite-difference Hessian to precondition DFT's relaxation, 2 runs (6 atoms): 7 s each on 4 vCPUs (Intel Xeon).", "VASP, MS2 relaxation in a fixed cell for the elastic constants, 2 runs (6 atoms, 14×14×14 k-mesh, 2 steps): 9.8 to 11 min each on 32 vCPUs (AMD EPYC).", "Together these used 11 vCPU-hours."]}}